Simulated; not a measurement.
{"formula": "V2Fe3Al3", "space_group": "Immm", "property": "magnetic ground state among collinear orders", "method": {"name": "r²SCAN", "program": "our DFT code", "known_error": "On metals of V to Ni other than oxides and halides in our tests, it told rightly whether a magnet has a net moment or is an antiferromagnet in 82 of 96, made strong magnets' net moments 14% too large on average, and gave moments to 13 of 22 that have no magnetic order. Its competing phases and elements may have used any of our builds. Put on one zero, their energies agreed within 0.13 meV per atom in nine of ten, but about one magnetic run in fifty ended in another state."}, "notes": ["The moments are spins alone, and a site's is that within a sphere whose radius is about 0.4 of its atom's shortest bond.", "A label such as Fe1 counts that element's sites, in the structure's order.", "r²SCAN puts the magnetic metals Cr, Fe and Co too low in energy beside many of their compounds, so one that has been made can seem unstable, most of all where that element is among its competing phases.", "Plain r²SCAN's moments in the antiferromagnetic metals that we tested were about right where the measured ones are large, but 1 to 2 μB too high where those are about 2 μB or less. Plain r²SCAN also gives moments, small or large, to many metals that have no magnetic order."], "caution": "Some of these results are doubtful; see the notes after them.", "structure": {"cell": {"a": 3.01, "b": 4.163, "c": 16.368}, "sites": [["V", "4i", 0, 0, 0.2577], ["Fe", "2a", 0, 0, 0], ["Fe", "4j", 0.5, 0, 0.372], ["Al", "2c", 0.5, 0.5, 0], ["Al", "4j", 0.5, 0, 0.1211]], "relaxed_in": "r²SCAN", "starting_structure": "a calculated one from the Alexandria database"}, "values": {"magnetic_order": "antiferromagnetic", "kind_of_order_is_decided_in_this_method": true, "net_moment_μB_per_formula_unit": 0.0, "site_moments_μB": {"V": [1.06, -1.06], "Fe1": [1.8, -1.8], "Fe2": [2.15, -2.15]}, "list_of_orders": [{"order": "the ground state's order (spins opposed in all of the Fe2–V pairs at 2.41 Å, all of the Fe1–Fe2 pairs at 2.93 Å and none of the Fe2–Fe2 pairs at 4.17 Å)", "energy_meV_per_magnetic_atom": -33}, {"order": "spins opposed in all of the Fe2–V pairs at 2.41 Å, half of the Fe1–Fe2 pairs at 2.93 Å and all of the Fe2–Fe2 pairs at 4.17 Å", "energy_meV_per_magnetic_atom": -7.0}, {"order": "spins opposed in all of the Fe1–Fe2 pairs at 2.93 Å and none of the Fe2–Fe2 pairs at 4.17 Å (0.1 μB on V)", "energy_meV_per_magnetic_atom": 0}]}, "ground_state": {"method": "r²SCAN", "program": "our DFT code", "energy_above_hull_meV_per_atom": 64}, "repeats": [{"of": "relaxation and ground state", "report": ["VASP relaxed V₂Fe₃Al₃ again in r²SCAN, from our DFT code's structure but with its own starting spins, with VASP's own PAW files and energies of the elements. Our DFT code's values are in brackets.", "It has space group Immm, with a = 3.142 Å (3.010 Å), b = 4.063 Å (4.163 Å), c = 16.039 Å (16.368 Å), and no atom shifted by more than 0.039 Å within the cell.", "Formation energy: −0.219 eV per atom (−0.219).", "Volume: 12.80 Å³ per atom (12.82).", "Gap: 0.00 eV (0.00).", "Net moment: 1.74 μB per formula unit (0.00).", "Largest site moment: 2.17 μB (2.15).", "Magnetism: undecided, since the lowest states are too close to rank with confidence. One has opposed spins and no net moment, and the results here are for another, which is ferrimagnetic, with a net moment of 1.74 μB per formula unit (μ₀M = 0.198 T). Spins are opposed in all of the Fe2–V pairs at 2.45 Å and in all of the V–V pairs at 2.58 Å. The moments within atomic spheres, whose radii are about 0.4 of each atom's shortest bond and so grow with it, are V ±1.06; Fe1 1.92; Fe2 ±2.17; Al1 −0.03; Al2 0.01 and −0.05 μB.", "This is the lowest state found from 26 collinear starts. On one structure close to the final one, rougher runs with fewer k-points give the states these energies in meV per V or Fe atom, by the share of pairs that are opposed: all of Fe2–V at 2.45 Å and all of Fe1–Fe2 at 2.86 Å, −59; this order (all of Fe2–V at 2.45 Å and half of Fe1–Fe2 at 2.86 Å), −58; all of Fe1–Fe2 at 2.86 Å (0.1 μB on V), −27; parallel (0.1 μB on V), 0. With each relaxed and with the full k-points, this state lies 56 meV per V or Fe atom below parallel spins. The order that is lowest in the list ends 0.8 meV per V or Fe atom above this one. The list leaves out further states, from −11.2 up.", "By our own fit to the orders' energies, the couplings compete. So a non-collinear order, which this search leaves out, may be lower.", "This order shifts atoms by up to 0.05 Å, which is averaged out in the structure above."], "run_times": {"this_calculation": ["VASP, r²SCAN single point, 18 runs (8 atoms, light settings): from 1.8 min (48 k-points, spin-polarised) to 17 min (400 k-points, spin-polarised) on 4 vCPUs, summing to 3.4 h.", "VASP, r²SCAN single point, 19 runs (spin-polarised): from 6.7 min (8 atoms, 480 k-points) to 2.3 h (16 atoms, 200 k-points, light settings) on 16 vCPUs, summing to 16 h.", "The learned potential PET-OMat, finite-difference Hessian to precondition DFT's relaxation, 11 runs: from 9 s (8 atoms) to 17 s (16 atoms) on 4 vCPUs, summing to 2.4 min.", "VASP, r²SCAN relaxation, 8 runs: from 5.2 min (8 atoms, 200 k-points, 3 steps) to 2.6 h (16 atoms, 96 k-points, spin-polarised, 6 steps) on 16 vCPUs, summing to 6.1 h.", "VASP, r²SCAN relaxation, 3 runs (16 atoms, spin-polarised): from 14 min (135 k-points, 2 steps) to 91 min (240 k-points, 3 steps) on 32 vCPUs, summing to 3.1 h.", "VASP, r²SCAN single point with band energies (8 atoms, 480 k-points, bands at 215 k-points, spin-polarised): 11 min on 16 vCPUs (Intel Xeon).", "Together these used 469 vCPU-hours."]}}], "notes_on_the_results": {"notes": ["By their coarse meshes of k-points, the list's energies can be several meV off.", "Spins are opposed in all of the Fe2–V pairs at 2.40 Å and in all of the V–V pairs at 2.58 Å.", "This is the lowest state found from 17 collinear starts. The list's distances and energies, per V or Fe atom, are from rougher runs with fewer k-points, on the structure relaxed from parallel spins. With the two compared states relaxed and with the full k-points, this state lies 37 meV per V or Fe atom below the state that parallel spins led to. Some spins of a parallel start turned over by themselves, so there is no relaxed parallel state to compare with. The list leaves out further states, from +1.1 up."]}}